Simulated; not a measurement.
{"material": "amorphous SiO₂/largely crystalline HfO₂ with an oxide layer of 50% Be and 50% V, at 10.9×10¹⁴ cations/cm²", "family": "thinner and thicker dipole layers between amorphous silica and largely crystalline hafnia", "design": {"dopant": "V", "codopant": "Be", "share": 50, "cations": 12}, "added_cations_1e14_per_cm2": {"Be": 5.44, "V": 5.44}, "method": "Learned potentials made this structure. NEP89 quenched the two films, and PET-MAD relaxed them, and then, with every mass set to 25 u, melted the middle of the stack at 5000 K, held it at 3200 K for 4.5 ps, cooled it to 1400 K in 9 ps and then to 100 K, and relaxed it. r²SCAN at 500 eV (PAW, Γ point, dipole correction) then relaxed it for up to 12 steps, towards 0.12 eV/Å. Atoms tagged 0 stayed where the potentials put them, and those tagged 2 moved as one body. The undoped stacks' and crystalline oxides' values were calculated beforehand in the DFT code, with the same PAW files. A threshold shift is the vacuum step of a blank, which is the same stack with a layer of HfO₂, less this stack's. The blank's layer has as many cations as this one. What HSE06 adds to the blank is taken from a blank with eight. No cell was tested for whether bonds still join the silica to the hafnia.", "check_against_measurements": "At this dose the method failed its check. With La, Al and Y, mean shifts from the blank were 0.37 V off, where predicting no shift gives 0.29, though the three came out in the measured order. From the stack with no layer, which wasn't the check's zero, they were 0.20 V off. The measured values were interpolated or scaled from other doses, and the other elements and quantities are unchecked at this one. No measured shift was compared for Be. No measured shift was compared for V.", "limits": "There is no silicon channel, gate metal or fixed charge, and the layer was put at the interface by hand. The potentials have no explicit long-range electrostatics. PET-MAD's energies favour large dipoles more than r²SCAN's do, so it probably exaggerates differences between layers. The slab's free faces can set its gap. The melt's height is fixed by an assumed volume for each oxide, which the added thickness mostly repeats.", "note": "This is one small glass. Its step scatters from glass to glass by 0.6 to 1.2 V, depending on the layer, so only the mean of many is a prediction. A state's shares are as the DFT code divides it among the atoms, and another division would give other shares.", "zero_of_the_shifts": "The blank only adds HfO₂ to HfO₂, which should shift nothing, yet its vacuum step lies 0.41 ± 0.05 V from that of the stack with no layer, for an unknown cause. So the zero of these shifts is unsure by about that much, and those from the blank were mostly more negative than the measured ones. This layer's mean shift is negative from the blank and positive from the stack with no layer, so the calculation doesn't show which way it moves a threshold.", "threshold_shift_of_all_cells_V": {"mean": -0.042, "standard_error": 0.078, "cells": 124, "mean_from_the_stack_with_no_layer": 0.357}, "r2SCAN": {"vacuum_step_hafnia_less_silica_eV": -1.567, "slab_gap_eV": 2.631, "highest_filled_state_shares": {"O": 0.95, "Si": 0.0, "Hf": 0.05, "Be": 0.0, "V": 0.0}, "lowest_empty_state_shares": {"O": 0.26, "Si": 0.0, "Hf": 0.03, "Be": 0.01, "V": 0.7}, "threshold_shift_V": 0.109, "largest_force_left_eV_per_angstrom": 0.12, "dopants": {"Be": {"effective_coordination_number": 3.16, "oxygen_bond_angstrom": 1.575, "share_of_its_oxygens_on_Si": 0.17, "share_of_its_oxygens_on_Hf": 0.61}, "V": {"effective_coordination_number": 3.89, "oxygen_bond_angstrom": 1.704, "share_of_its_oxygens_on_Si": 0.13, "share_of_its_oxygens_on_Hf": 0.65}}, "Si_O_Si_bridges": 45, "oxygens_on_one_Si": 6, "O_O_bonds": 0}, "structure_from_the_learned_potentials": {"cell_angstrom": [10.5, 10.5, 30.0], "elements": "O O O O O O O O O Si O O Si Si O Si Si Si O O O O O O O Si O O O O O Si O O O O O O O O O O Si Si Si O Si O O O Si O O O Si Si O O Si Si Si O Si O Si Si O O Si O Si Si O Hf O O O O O O O Hf Hf O O O Hf Hf O Hf O O O Hf Hf O Hf O O O Hf O O O O O O Hf O O O O Hf O O Hf O Hf Hf O O O O Hf O Hf O O O O O Hf O Hf Hf O Hf Hf O Hf O Hf O O O O O Be O O Be O O O V V O Be Be O V O O O Be V Be O O O O O O V O O V", "tags": "100100010010101110101101110110001101111000110010000000101110111110110000222121121221112121122211111112121211212221111122122112111222221221222122111111111111111111111111111111111", "positions_angstrom": [[2.92, 1.356, 10.844], [7.977, 2.748, 6.914], [0.426, 9.484, 7.496], [0.982, 8.446, 14.365], [2.584, 2.646, 5.786], [4.185, 0.449, 6.248], [9.515, 9.741, 5.31], [1.593, 5.905, 9.897], [2.039, 4.202, 7.813], [7.746, 1.691, 8.11], [10.115, 9.434, 12.269], [6.371, 1.012, 7.653], [2.263, 0.614, 9.519], [0.568, 9.525, 5.87], [6.584, 3.72, 16.111], [5.223, 4.764, 9.672], [1.467, 6.294, 11.467], [9.56, 9.828, 8.284], [5.463, 0.554, 10.197], [1.297, 8.131, 5.372], [8.507, 6.047, 10.244], [3.148, 9.763, 9.518], [8.597, 4.931, 5.672], [7.864, 5.553, 12.802], [7.432, 2.224, 9.572], [3.232, 0.685, 12.337], [0.085, 3.268, 6.284], [0.404, 1.014, 15.389], [5.233, 5.558, 11.078], [8.351, 9.051, 7.529], [9.152, 0.88, 8.114], [5.559, 10.349, 6.906], [4.317, 9.977, 12.48], [10.491, 5.831, 11.99], [2.138, 6.81, 7.548], [0.753, 0.363, 10.049], [9.333, 9.359, 9.815], [4.686, 4.591, 13.465], [3.668, 1.915, 13.264], [9.245, 4.48, 8.256], [2.243, 1.184, 7.939], [7.773, 6.522, 7.624], [8.98, 5.323, 11.622], [5.25, 8.656, 12.217], [9.147, 3.828, 6.748], [1.614, 5.299, 5.49], [4.336, 5.769, 12.427], [8.038, 7.598, 5.287], [1.598, 0.23, 5.537], [6.657, 4.666, 8.883], [1.607, 3.85, 6.294], [4.051, 5.562, 8.806], [10.165, 6.702, 6.652], [6.602, 9.758, 5.766], [6.095, 2.022, 10.468], [1.216, 6.734, 6.213], [1.867, 10.426, 12.811], [0.092, 5.088, 17.547], [4.769, 9.663, 9.64], [2.69, 1.112, 6.369], [8.451, 2.377, 12.086], [6.802, 2.234, 11.958], [9.975, 10.345, 10.924], [5.177, 8.448, 10.597], [1.082, 9.017, 12.849], [8.066, 5.465, 8.804], [5.0, 3.176, 10.083], [9.098, 1.095, 11.365], [8.619, 6.443, 6.251], [5.19, 9.317, 8.137], [2.451, 5.576, 8.561], [8.099, 9.102, 5.917], [5.505, 3.949, 22.896], [4.036, 7.45, 24.283], [2.74, 2.203, 24.658], [4.278, 5.51, 20.617], [5.182, 9.2, 24.709], [6.942, 5.749, 20.821], [2.725, 5.57, 12.176], [8.035, 3.951, 22.706], [1.309, 0.298, 19.044], [6.622, 5.7, 23.187], [1.371, 2.203, 23.183], [3.994, 2.029, 20.064], [1.785, 5.634, 21.125], [8.524, 1.966, 19.37], [1.373, 9.202, 23.181], [0.555, 5.557, 19.501], [10.434, 2.2, 24.71], [7.863, 2.651, 17.575], [1.977, 6.515, 16.181], [2.741, 9.204, 24.656], [2.739, 5.706, 24.657], [4.036, 0.45, 24.286], [8.02, 7.595, 20.408], [4.551, 8.602, 16.899], [3.044, 3.831, 20.6], [1.868, 7.387, 19.18], [1.692, 2.289, 21.11], [8.516, 7.704, 14.18], [6.069, 7.284, 17.35], [2.786, 7.452, 22.699], [1.437, 9.236, 21.076], [5.18, 5.699, 24.708], [1.564, 2.499, 17.322], [7.99, 5.702, 24.662], [6.832, 2.256, 21.146], [1.659, 0.631, 17.02], [0.255, 3.952, 22.897], [6.719, 9.1, 21.062], [0.256, 7.452, 22.896], [10.434, 9.201, 24.709], [9.286, 7.451, 24.289], [2.285, 4.484, 18.85], [7.807, 4.331, 18.567], [1.86, 4.325, 16.778], [9.056, 9.545, 19.973], [0.441, 8.931, 19.385], [4.034, 3.949, 24.287], [8.036, 0.451, 22.704], [6.4, 6.458, 15.5], [7.992, 2.203, 24.663], [8.037, 7.45, 22.704], [8.026, 3.843, 20.465], [5.714, 2.526, 18.133], [6.623, 2.202, 23.188], [8.245, 0.667, 17.05], [2.986, 10.392, 15.568], [9.929, 7.169, 19.985], [2.785, 0.452, 22.7], [5.508, 0.452, 22.896], [9.288, 0.45, 24.287], [0.257, 0.451, 22.892], [1.371, 5.703, 23.183], [3.264, 7.376, 20.585], [5.182, 2.2, 24.713], [6.624, 9.201, 23.186], [7.626, 0.492, 20.444], [5.51, 7.45, 22.895], [9.286, 3.951, 24.29], [7.991, 9.204, 24.661], [2.638, 0.541, 20.581], [2.783, 3.952, 22.702], [10.433, 5.702, 24.711], [3.926, 9.393, 20.58], [8.844, 5.326, 15.377], [8.99, 3.725, 11.37], [4.955, 1.366, 18.963], [9.951, 7.309, 16.44], [9.082, 2.452, 13.6], [7.933, 9.009, 13.524], [8.19, 10.29, 14.398], [5.401, 5.442, 18.116], [1.641, 7.881, 11.83], [7.787, 6.244, 14.449], [5.331, 3.948, 17.158], [9.878, 4.348, 20.441], [5.393, 9.229, 20.037], [9.66, 5.786, 16.575], [5.171, 7.58, 19.489], [7.407, 10.314, 15.875], [5.955, 0.153, 19.332], [0.969, 3.704, 14.952], [1.029, 9.108, 17.255], [5.554, 5.992, 19.855], [0.958, 7.831, 16.013], [4.234, 3.22, 13.455], [4.628, 7.298, 12.907], [3.846, 3.901, 16.35], [6.737, 8.909, 12.667], [5.733, 0.503, 15.762], [9.337, 2.957, 16.287], [3.755, 0.602, 17.875], [4.354, 10.228, 16.5], [7.604, 7.321, 18.539], [7.182, 8.784, 16.435], [10.238, 2.517, 14.951]]}, "structure_after_r2SCAN": {"cell_angstrom": [10.5, 10.5, 30.0], "elements": "O O O O O O O O O Si O O Si Si O Si Si Si O O O O O O O Si O O O O O Si O O O O O O O O O O Si Si Si O Si O O O Si O O O Si Si O O Si Si Si O Si O Si Si O O Si O Si Si O Hf O O O O O O O Hf Hf O O O Hf Hf O Hf O O O Hf Hf O Hf O O O Hf O O O O O O Hf O O O O Hf O O Hf O Hf Hf O O O O Hf O Hf O O O O O Hf O Hf Hf O Hf Hf O Hf O Hf O O O O O Be O O Be O O O V V O Be Be O V O O O Be V Be O O O O O O V O O V", "tags": "100100010010101110101101110110001101111000110010000000101110111110110000222121121221112121122211111112121211212221111122122112111222221221222122111111111111111111111111111111111", "positions_angstrom": [[2.942, 1.402, 10.821], [7.977, 2.748, 6.914], [0.426, 9.484, 7.496], [1.056, 8.469, 14.301], [2.584, 2.646, 5.786], [4.185, 0.449, 6.248], [9.515, 9.741, 5.31], [1.597, 5.884, 9.896], [2.039, 4.202, 7.813], [7.746, 1.691, 8.11], [10.136, 9.434, 12.246], [6.371, 1.012, 7.653], [2.283, 0.629, 9.517], [0.568, 9.525, 5.87], [6.714, 3.808, 15.998], [5.228, 4.785, 9.678], [1.494, 6.311, 11.453], [9.56, 9.828, 8.284], [5.488, 0.586, 10.203], [1.297, 8.131, 5.372], [8.53, 6.064, 10.229], [3.177, 9.783, 9.546], [8.597, 4.931, 5.672], [7.912, 5.55, 12.768], [7.446, 2.24, 9.567], [3.262, 0.728, 12.311], [0.085, 3.268, 6.284], [0.533, 1.119, 15.299], [5.25, 5.617, 11.061], [8.351, 9.051, 7.529], [9.152, 0.88, 8.114], [5.559, 10.349, 6.906], [4.361, 10.033, 12.483], [10.522, 5.845, 11.986], [2.138, 6.81, 7.548], [0.778, 0.366, 10.047], [9.333, 9.378, 9.818], [4.739, 4.641, 13.44], [3.674, 1.966, 13.244], [9.245, 4.48, 8.256], [2.243, 1.184, 7.939], [7.773, 6.522, 7.624], [9.027, 5.328, 11.589], [5.289, 8.704, 12.229], [9.147, 3.828, 6.748], [1.614, 5.299, 5.49], [4.366, 5.822, 12.416], [8.038, 7.598, 5.287], [1.598, 0.23, 5.537], [6.657, 4.666, 8.883], [1.607, 3.85, 6.294], [4.051, 5.562, 8.806], [10.165, 6.702, 6.652], [6.602, 9.758, 5.766], [6.126, 2.052, 10.486], [1.216, 6.734, 6.213], [1.897, 10.448, 12.746], [0.205, 5.16, 17.47], [4.8, 9.692, 9.645], [2.69, 1.112, 6.369], [8.501, 2.41, 12.083], [6.853, 2.258, 11.967], [9.995, 10.363, 10.914], [5.238, 8.495, 10.611], [1.121, 9.039, 12.788], [8.066, 5.465, 8.804], [5.024, 3.206, 10.13], [9.137, 1.114, 11.378], [8.619, 6.443, 6.251], [5.19, 9.317, 8.137], [2.451, 5.576, 8.561], [8.099, 9.102, 5.917], [5.608, 4.086, 22.811], [4.138, 7.587, 24.198], [2.842, 2.34, 24.573], [4.395, 5.622, 20.528], [5.284, 9.336, 24.624], [7.048, 5.881, 20.735], [2.754, 5.61, 12.178], [8.137, 4.088, 22.621], [1.446, 0.418, 18.938], [6.724, 5.836, 23.102], [1.473, 2.34, 23.098], [4.071, 2.141, 19.917], [1.894, 5.764, 21.03], [8.622, 2.088, 19.286], [1.475, 9.338, 23.096], [0.662, 5.698, 19.408], [10.536, 2.336, 24.625], [7.961, 2.767, 17.495], [2.074, 6.628, 16.167], [2.843, 9.341, 24.571], [2.841, 5.843, 24.572], [4.138, 0.586, 24.201], [8.132, 7.74, 20.329], [4.638, 8.652, 16.806], [3.149, 3.951, 20.506], [1.978, 7.539, 19.105], [1.801, 2.417, 21.024], [8.633, 7.724, 14.091], [6.18, 7.387, 17.263], [2.888, 7.588, 22.614], [1.508, 9.396, 20.994], [5.282, 5.836, 24.624], [1.8, 2.589, 17.203], [8.092, 5.839, 24.578], [6.925, 2.392, 21.056], [1.802, 0.721, 16.922], [0.358, 4.089, 22.812], [6.806, 9.232, 20.976], [0.359, 7.589, 22.811], [10.536, 9.338, 24.624], [9.388, 7.588, 24.204], [2.392, 4.609, 18.761], [7.886, 4.45, 18.477], [1.98, 4.434, 16.696], [9.147, 9.678, 19.898], [0.534, 9.075, 19.306], [4.136, 4.086, 24.202], [8.138, 0.588, 22.619], [6.507, 6.513, 15.428], [8.094, 2.34, 24.579], [8.139, 7.587, 22.62], [8.132, 3.976, 20.375], [5.784, 2.644, 18.005], [6.725, 2.338, 23.104], [8.225, 0.794, 16.916], [3.042, 10.382, 15.446], [10.032, 7.306, 19.885], [2.887, 0.589, 22.615], [5.61, 0.588, 22.812], [9.39, 0.587, 24.202], [0.359, 0.588, 22.808], [1.473, 5.84, 23.098], [3.375, 7.494, 20.497], [5.284, 2.337, 24.628], [6.726, 9.338, 23.101], [7.701, 0.624, 20.357], [5.612, 7.587, 22.81], [9.388, 4.088, 24.205], [8.093, 9.341, 24.576], [2.736, 0.668, 20.5], [2.885, 4.088, 22.617], [10.535, 5.838, 24.626], [4.022, 9.516, 20.502], [8.958, 5.359, 15.311], [9.038, 3.734, 11.323], [5.035, 1.463, 18.814], [10.029, 7.362, 16.386], [9.144, 2.534, 13.59], [8.058, 9.038, 13.444], [8.342, 10.346, 14.279], [5.514, 5.55, 18.011], [1.664, 7.906, 11.762], [7.888, 6.276, 14.391], [5.444, 4.07, 17.027], [9.978, 4.493, 20.345], [5.486, 9.361, 19.953], [9.757, 5.839, 16.508], [5.27, 7.7, 19.408], [7.486, 10.384, 15.714], [6.043, 0.278, 19.242], [1.068, 3.816, 14.874], [1.076, 9.223, 17.162], [5.669, 6.128, 19.784], [1.029, 7.914, 15.96], [4.244, 3.278, 13.439], [4.645, 7.351, 12.905], [3.97, 4.055, 16.206], [6.769, 8.939, 12.717], [5.792, 0.514, 15.514], [9.515, 3.033, 16.3], [3.904, 0.68, 17.699], [4.451, 10.261, 16.326], [7.698, 7.457, 18.47], [7.314, 8.858, 16.312], [10.345, 2.619, 14.906]]}, "run_times": ["melt and quench of 2 cells with the learned potential PET-MAD, 64 runs (177 atoms): 2,160 to 5,797 s each on 4 vCPUs (AMD EPYC, Intel Xeon).", "r²SCAN relaxation, 128 runs (177 atoms): 133 to 955 s each on 16 vCPUs (AMD EPYC, Intel Xeon).", "HSE06 single point, 4 runs (177 atoms): 702 to 1,275 s each on 16 vCPUs (AMD EPYC, Intel Xeon)."]}